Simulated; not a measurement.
{"formula": "K2LiTl3I6", "space_group": "C2/m", "property": "relaxed structure and formation energy", "method": {"name": "r²SCAN+rVV10", "program": "our DFT code"}, "notes": ["A learned potential took the relaxation's first steps, and DFT finished it. No distortion of lower symmetry was looked for, except any that an order of spins or orbitals brings, so the crystal may be unstable against one.", "The values with spin–orbit coupling rest on a further run, with no atom moved. All the others leave it out. In our tests on six compounds, our DFT code and VASP differed by 0.01 eV per atom on average in the coupling's effect on the formation energy.", "The hull is built from a list of measured and predicted phases of these elements, in the same method. Most of those were relaxed by a learned potential and then loosely by DFT, which in a few left the potential's cell as it was.", "Without spin–orbit coupling, which lowers free atoms of Tl, Pb, Bi and Po, the cohesive energy is too high.", "A label such as Tl1 counts that element's sites, in the structure's order.", "The formation energy is relative to bcc K, bcc Li, hcp Tl and solid I₂.", "Our list of phases has no other structure of this formula, so none was compared.", "Without spin–orbit coupling, the gap in r²SCAN+rVV10 of a halide of Tl or Pb is typically about 10% too narrow.", "With spin–orbit coupling a gap in r²SCAN+rVV10 is usually too narrow, so it needn't be nearer the real one than the gap without."], "values": {"formation_energy_eV_per_atom": -1.122, "energy_above_hull_meV_per_atom": 33, "cohesive_energy_eV_per_atom": 2.73, "band_gap_eV": 3.18, "gap_is_direct": true, "least_direct_gap_eV": 3.18, "density_g_per_cm3": 5.1, "volume_Å3_per_atom": 39.62, "magnetic_order": "none", "formation_energy_with_spin_orbit_eV_per_atom": -1.072, "band_gap_with_spin_orbit_eV": 2.82, "least_direct_gap_with_spin_orbit_eV": 2.82, "dimensions_of_bonding": 3, "is_polar": false, "nearest_neighbours_Å": {"Li–I": 3.07, "K–I": 3.44, "Tl–I": 3.44}, "neighbours": {"K": "6 I (4 at 3.44 and 2 at 3.45 Å) [KI₆ octahedron, angles 79 to 96°]", "Li": "6 I (4 at 3.07 and 2 at 3.28 Å) [LiI₆ octahedron]", "Tl1": "6 I (4 at 3.45 and 2 at 3.57 Å) [TlI₆ octahedron, angles 78 to 102°]", "Tl2": "6 I (2 at 3.44, 2 at 3.45 and 2 at 3.62 Å) [TlI₆ octahedron, angles 80 to 97°]", "I1": "1 Li at 3.28 Å, 3 Tl (2 at 3.44 and 1 at 3.57 Å) and 2 K at 3.45 Å", "I2": "1 Li at 3.07 Å, 2 K at 3.44 Å and 3 Tl (2 at 3.45 and 1 at 3.62 Å)"}, "lowest_mixture_of_other_formulas": [{"formula": "TlI", "space_group": "Cmcm", "share_of_atoms": 0.5, "formation_energy_eV_per_atom": -0.724, "structure_is_from": "the Materials Project"}, {"formula": "K2LiI3", "space_group": "Pnma", "share_of_atoms": 0.5, "formation_energy_eV_per_atom": -1.585, "structure_is_from": "Alexandria"}], "energy_above_that_mixture_meV_per_atom": 33}, "structure": {"cell": {"a": 8.384, "b": 14.271, "c": 8.413, "beta": 109.17}, "sites": [["K", "4g", 0, 0.3378, 0], ["Li", "2a", 0, 0, 0], ["Tl", "2d", 0, 0.5, 0.5], ["Tl", "4h", 0, 0.1782, 0.5], ["I", "4i", 0.2262, 0, 0.7481], ["I", "8j", 0.2238, 0.1515, 0.2244]], "relaxed_in": "r²SCAN+rVV10", "before_relaxation": {"source": "a calculated one from the Alexandria database", "space_group": "C2/m", "cell": {"a": 8.549, "b": 14.685, "c": 8.549, "beta": 109.65}, "sites": [["K", "4g", 0, 0.3355, 0], ["Li", "2a", 0, 0, 0], ["Tl", "2d", 0, 0.5, 0.5], ["Tl", "4h", 0, 0.1723, 0.5], ["I", "4i", 0.2277, 0, 0.753], ["I", "8j", 0.2238, 0.1499, 0.2252]]}}, "notes_on_the_results": {"notes": ["Through its 6 I, Li shares edges with 6 Tl, and corners with 6 Tl. Through its 6 I, each Tl shares edges with 2 Li and 6 Tl, and corners with 2 Li. That count leaves out K.", "No moments survive from a start with parallel spins.", "The band gap is direct, at the zone-boundary point k = (0, 0, 0.5). Here k is in the reciprocal axes of the conventional cell."], "on_the_method": {"known_error": "On compounds with a large volume per atom in our tests, it missed measured formation enthalpies by 0.06 eV per atom and volumes by 1.7% on average. Its competing phases and elements may have used any of our builds. Put on one zero, their energies agreed within 0.13 meV per atom in nine of ten, but about one magnetic run in fifty ended in another state."}}, "run_times": {"relaxation_and_ground_state": ["The learned potential PET-MAD, first guess at the structure, which DFT may not use (12 atoms): 12 s on 4 vCPUs (AMD EPYC).", "Our DFT code, r²SCAN+rVV10 single point, 2 runs (12 atoms): 12 s (16 k-points) and 28 s (3×3×3 k-mesh, spin-polarised) on 4 vCPUs (Intel Xeon).", "Our DFT code, r²SCAN+rVV10 relaxation, 2 runs (12 atoms): 15 s (3×3×3 k-mesh, 6 steps) and 19 s (84 k-points, 2 steps) on 16 vCPUs (Intel Xeon).", "Our DFT code, r²SCAN+rVV10 single point with band energies, 2 runs (12 atoms, 3×3×3 k-mesh): 13 s (bands at 75 k-points) and 13 s (bands at 31 k-points) on 16 vCPUs (Intel Xeon).", "Our DFT code, r²SCAN+rVV10+SOC single point with band energies, 2 runs (12 atoms, 16 k-points): 19 s (bands at 9 k-points) and 22 s (with a search for the band edges over many further k-points) on 16 vCPUs (Intel Xeon).", "Together these used 30 vCPU-minutes."]}}